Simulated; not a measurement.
{"formula": "La8RhIr4", "space_group": "R-3m", "property": "orbital make-up of the electronic states", "method": {"name": "r²SCAN, with Löwdin's projections of the states", "program": "our DFT code", "known_error": "In our tests on 61 crystals, our DFT code and VASP agreed within 0.05 eV on a centre and 1 point on a share nine times in ten, but another choice of orbitals often changes a share by 10 to 60% of itself, and typically moves a centre by 0.1 eV, or by 0.3 for an early metal's d and 0.7 for a metal's p."}, "notes": ["Our DFT code projects the states on free atoms' orbitals, made orthogonal by Löwdin's method, and our own script averages over energy, so counts and shares are approximate.", "A shell's centre is the mean energy of the middle 80% of its filled states, over all its element's atoms, and its marks are the means around their 10% and 90% points. Its count includes its share of the bonds, so a formally empty shell has one too.", "Energies are from the Fermi level, and states are counted down to −12 eV, or −17 for La 5d. A shell may have gaps between its marks, so its centre is a mean and needn't be a level. Weight in a distant band can pull a mark far out, and the centre too.", "Densities of states are of both spins, and are converged to about 5%, except beside narrow peaks and in dips. Those at the Fermi level are averaged over about 0.1 eV, so beside a steep edge they take in its tail.", "The rest of the states lies in shells that aren't named, such as most elements' outer s, or in no orbital, as between the atoms. Most metals' empty p shells aren't projected on, so their neighbours' counts and shares take in part of that weight.", "The d shell of La is wide enough to take in part of the neighbours' states, so its weight in the filled states and at the Fermi level can be too high.", "The f shell of La is empty in the free atom, so its count is mixed in from other states, and its weight in the filled states and at the Fermi level depends much on the projection.", "These states are calculated without spin–orbit coupling, which would split Ir 5d."], "caution": "The crystal's structure or ground state is in some doubt; see the notes after the results.", "structure": {"cell": {"a": 8.453, "c": 19.836}, "sites": [["La", "6c", 0, 0, 0.2412], ["La", "18h", 0.1628, 0.8372, 0.088], ["Rh", "3a", 0, 0, 0], ["Ir", "3b", 0, 0, 0.5], ["Ir", "9d", 0.5, 0, 0.5]], "relaxed_in": "r²SCAN", "starting_structure": "a calculated one from the Alexandria database"}, "values": {"filled_shells": {"La 5d": {"electrons_per_atom": 2.0, "centre_eV": -2.23, "lower_mark_eV": -3.5, "upper_mark_eV": -0.3}, "La 4f": {"electrons_per_atom": 0.2, "centre_eV": -2.15, "lower_mark_eV": -3.1, "upper_mark_eV": -0.5}, "Rh 4d": {"electrons_per_atom": 8.4, "centre_eV": -2.11, "lower_mark_eV": -3.0, "upper_mark_eV": -1.6}, "Ir 5d": {"electrons_per_atom": 8.0, "centre_eV": -2.62, "lower_mark_eV": -3.3, "upper_mark_eV": -1.9}}, "states_at_the_fermi_level_per_eV_per_atom": 0.71, "mean_states_per_eV_per_atom_in_ranges_from_the_fermi_level": {"−1.5 to 0 eV": 0.52, "−0.3 to 0 eV": 0.61, "0 to 0.3 eV": 0.7, "0 to 1.5 eV": 1.11}, "shares_at_the_fermi_level_percent": {"La 5d": 65, "La 4f": 6, "Ir 5d": 5, "Rh 4d": 2, "the rest": 23}, "states_at_the_fermi_level_per_eV_per_atom_of_its_element": {"La 5d": 0.75, "La 4f": 0.066, "Rh 4d": 0.16, "Ir 5d": 0.11}}, "ground_state": {"method": "r²SCAN", "program": "our DFT code", "energy_above_hull_meV_per_atom": 32, "magnetic_order": "ferromagnetic", "kind_of_order_is_decided_in_this_method": false}, "notes_on_the_results": {"notes": ["Within 1.5 eV of the Fermi level the density of states, per eV and atom and averaged over about 0.1 eV, is highest (1.69) at +1.25 eV. Within 1.5 eV of the Fermi level it is lowest (0.41) at −1.45 eV.", "The remaining notes are on the crystal's structure and ground state.", "The magnetic order is undecided, since no order with opposed spins was tried. DFT often gives a metal weak moments that the real one lacks, so this one's may not be real."]}, "run_times": {"this_property": ["Our DFT code, r²SCAN single point with density of states, 2 runs (13 atoms, 10×10×10 k-mesh for the density of states, spin-polarised): 2.0 min (5×5×5 k-mesh) and 3.4 min (8×8×8 k-mesh) on 16 vCPUs (AMD EPYC)."]}}